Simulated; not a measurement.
{"formula": "C16H24O6", "space_group": "P-1", "property": "relaxed structure and formation energy", "method": {"name": "r²SCAN+rVV10", "program": "dft", "known_error": "On molecular and organic crystals with hydrogen in our tests, none with a Hubbard U, it put 14 formation energies 0.1 eV per atom below their measured enthalpies, and made volumes 5% too small, on average. Its competing phases and elements may have used any of our builds. Put on one zero, their energies agreed within 0.13 meV per atom in nine of ten, but about one magnetic run in fifty ended in another state."}, "notes": ["The hull is built from a list of measured and predicted phases of these elements, in the same method. Most of those were relaxed by a learned potential and then loosely by DFT, which in a few left the potential's cell as it was.", "The formation energy leaves out zero-point energy, which matters with so much hydrogen.", "The cohesive energy is relative to free atoms, and not to free molecules.", "An organic compound can lie far above the hull and still keep, since its bonds change only over high barriers.", "The groups are judged by their atoms' distances, and leave out bonds to metals.", "A label such as C1 counts that element's sites, in the structure's order.", "The formation energy is relative to graphite, H₂ molecules and O₂ molecules.", "Our list of phases has no other structure of this formula, so none was compared.", "In a crystal of molecules, the gap in r²SCAN+rVV10 was typically 35 to 45% narrower than by G₀W₀ in our tests."], "values": {"formation_energy_eV_per_atom": -0.366, "energy_above_hull_meV_per_atom": 135, "cohesive_energy_eV_per_atom": 4.64, "band_gap_eV": 3.43, "gap_is_direct": false, "least_direct_gap_eV": 3.67, "density_g_per_cm3": 1.39, "volume_Å3_per_atom": 8.12, "magnetic_order": "none", "covalent_groups_of_non_metals_per_formula_unit": {"C16H24O6": 1}, "dimensions_of_bonding": 0, "is_polar": false, "nearest_neighbours_Å": {"H–O": 1.01, "C–H": 1.09, "C–O": 1.24, "C–C": 1.36}, "neighbours": {"C1": "1 O at 1.33 Å and 2 C at 1.36 and 1.49 Å", "C2 and C8": "3 H at 1.09 Å and 1 C at 1.53 Å", "C3": "3 C (1 at 1.36, 1 at 1.44 and 1 at 1.50 Å)", "C4": "2 H at 1.10 Å (105° apart) and 2 C at 1.49 and 1.50 Å (C–C–C 114°)", "C5": "1 H at 1.10 Å and 3 C (1 at 1.51 and 2 at 1.53 Å)", "C6": "2 O at 1.24 and 1.33 Å and 1 C at 1.44 Å", "C7": "2 H at 1.09 Å (108° apart), 1 O at 1.45 Å and 1 C at 1.51 Å (O–C–C 108°)", "H1, H2, H4, H5, H6, H7, H8, H9, H10, H11 and H12": "1 C at 1.09 to 1.10 Å", "H3": "1 O at 1.01 Å, facing 1 O at 1.60 Å (O–H···O 150°)", "O1": "1 H at 1.01 Å and 1 C at 1.33 Å", "O2": "1 C at 1.24 Å", "O3": "2 C at 1.33 and 1.45 Å (116° apart)"}, "lowest_mixture_of_other_formulas": [{"formula": "H2O", "space_group": "R-3", "share_of_atoms": 0.391, "formation_energy_eV_per_atom": -1.067, "structure_is_from": "the Materials Project"}, {"formula": "CH4", "space_group": "I-43m", "share_of_atoms": 0.326, "formation_energy_eV_per_atom": -0.258, "structure_is_from": "the Materials Project"}, {"formula": "C", "share_of_atoms": 0.283}], "energy_above_that_mixture_meV_per_atom": 135}, "measured": ["Measured at 295 K: a = 6.341 Å, b = 7.343 Å, c = 10.241 Å, α = 94.06°, β = 103.89° and γ = 113.13° (Li et al., Zeitschrift für Kristallographie - New Crystal Structures, 2020; COD 8105251). The relaxed volume is 10.8% smaller. In the measured cell, the relaxed fractional coordinates put every atom but H within 0.16 Å of its measured place, and every H within 0.33 Å. A measured place of H is often rough, above all where it was found with X-rays, which hardly see H and put it too near the atom that it is bonded to.", "Measured: volume 9.09 Å³/atom (295 K, diffraction).", "Measured: volume 8.85 Å³/atom (200 K, diffraction)."], "structure": {"cell": {"a": 6.064, "b": 7.204, "c": 9.967, "alpha": 95.27, "beta": 102.37, "gamma": 116.08}, "sites": [["C", "2i", 0.0133, 0.1468, 0.1103], ["C", "2i", 0.1131, 0.3456, 0.6224], ["C", "2i", 0.15, 0.8919, 0.0188], ["C", "2i", 0.1828, 0.048, 0.1414], ["C", "2i", 0.2607, 0.2216, 0.6536], ["C", "2i", 0.2928, 0.7754, 0.0367], ["C", "2i", 0.416, 0.2963, 0.8067], ["C", "2i", 0.432, 0.2459, 0.5574], ["H", "2i", -0.0109, 0.329, 0.6904], ["H", "2i", -0.0059, 0.2915, 0.5133], ["H", "2i", 0.0787, 0.6593, 0.8149], ["H", "2i", 0.1234, 0.0534, 0.6366], ["H", "2i", 0.1505, 0.975, 0.2319], ["H", "2i", 0.2456, 0.5142, 0.6378], ["H", "2i", 0.2976, 0.2726, 0.8786], ["H", "2i", 0.3219, 0.2088, 0.4476], ["H", "2i", 0.3814, 0.176, 0.1783], ["H", "2i", 0.4138, 0.5915, 0.4188], ["H", "2i", 0.4465, 0.5357, 0.1696], ["H", "2i", 0.4814, 0.858, 0.4297], ["O", "2i", 0.0391, 0.281, 0.2207], ["O", "2i", 0.2782, 0.6429, 0.9416], ["O", "2i", 0.4431, 0.8214, 0.167]], "relaxed_in": "r²SCAN+rVV10", "before_relaxation": {"source": "a measured one from the Crystallography Open Database", "space_group": "P-1", "cell": {"a": 6.341, "b": 7.343, "c": 10.241, "alpha": 94.06, "beta": 103.89, "gamma": 113.13}, "sites": [["C", "2i", 0.0206, 0.1481, 0.1047], ["C", "2i", 0.1211, 0.3431, 0.627], ["C", "2i", 0.1448, 0.8906, 0.0176], ["C", "2i", 0.1824, 0.0452, 0.1334], ["C", "2i", 0.2685, 0.2206, 0.6605], ["C", "2i", 0.2888, 0.7735, 0.0363], ["C", "2i", 0.419, 0.2954, 0.8083], ["C", "2i", 0.4211, 0.235, 0.5651], ["H", "2i", 0.007, 0.322, 0.689], ["H", "2i", 0.028, 0.299, 0.535], ["H", "2i", 0.053, 0.664, 0.819], ["H", "2i", 0.153, 0.069, 0.645], ["H", "2i", 0.166, 0.988, 0.215], ["H", "2i", 0.228, 0.486, 0.638], ["H", "2i", 0.31, 0.269, 0.868], ["H", "2i", 0.328, 0.203, 0.471], ["H", "2i", 0.345, 0.154, 0.156], ["H", "2i", 0.458, 0.627, 0.413], ["H", "2i", 0.462, 0.558, 0.177], ["H", "2i", 0.489, 0.857, 0.411], ["O", "2i", 0.0575, 0.2837, 0.2127], ["O", "2i", 0.2725, 0.6444, 0.9471], ["O", "2i", 0.4401, 0.8215, 0.1613]]}}, "notes_on_the_results": {"notes": ["DFT reaches this structure both by itself and after a learned potential has taken the relaxation's first steps. No distortion of lower symmetry was looked for, except any that an order of spins or orbitals brings, so the crystal may be unstable against one.", "Its volume ends 11% smaller than in the measured structure from which it began. The calculation leaves out thermal and zero-point expansion.", "The strongest bonds, judged by their lengths, form separate C₁₆H₂₄O₆ groups, and the shortest contact between those is H–H at 2.25 Å. Between atoms other than H it is C–O at 3.23 Å.", "No moments survive from a start with parallel spins.", "The band gap is indirect, from the zone-boundary point k = (0, 0.5, 0) to the zone-boundary point k = (0.5, 0, −0.5). The least direct gap lies at a point near k = (0.28, 0.17, −0.27). Here k is in the reciprocal axes of the conventional cell."]}, "run_times": {"relaxation_and_ground_state": ["The learned potential PET-MAD, first guess at the structure, which DFT may not use (46 atoms): 24 s on 4 vCPUs (Intel Xeon).", "r²SCAN+rVV10 single point, 2 runs (46 atoms, 24 k-points, spin-polarised): 8 to 12 s each on 16 vCPUs.", "r²SCAN+rVV10 relaxation, 5 runs (46 atoms): from 7 s (30 k-points, 2 steps) to 24 s (24 k-points, 13 steps) on 16 vCPUs (AMD EPYC), summing to 63 s.", "r²SCAN+rVV10 single point with band energies, 3 runs (46 atoms, 30 k-points): from 8 s (bands at 77 k-points) to 9 s (bands at 15 k-points) on 16 vCPUs (AMD EPYC), summing to 26 s.", "Together these used 31 vCPU-minutes."]}}